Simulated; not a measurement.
{"formula": "K3Na3ScBr8", "space_group": "R-3m", "property": "magnetic ground state among collinear orders", "method": {"name": "r²SCAN+rVV10", "program": "dft", "known_error": "On insulators without a U in our tests, it told rightly whether a magnet has a net moment or is an antiferromagnet in 124 of 135, missed measured ordered moments by 0.4 μB on average, and gave an order to 9 of 22 that really have none. Its competing phases and elements may have used any of our builds. Put on one zero, their energies agreed within 0.13 meV per atom in nine of ten, but about one magnetic run in fifty ended in another state."}, "notes": ["The moments are spins alone, and a site's is that within a sphere whose radius is about 0.4 of its atom's shortest bond.", "Without a U, the gap in r²SCAN+rVV10 of a compound with moments on an open d shell can be several times too narrow."], "caution": "Some of these results are doubtful; see the notes after them.", "structure": {"cell": {"a": 8.571, "c": 22.098}, "sites": [["K", "9d", 0.5, 0, 0.5], ["Na", "9e", 0.5, 0, 0], ["Sc", "3a", 0, 0, 0], ["Br", "6c", 0, 0, 0.259], ["Br", "18h", 0.1583, 0.8417, 0.0693]], "relaxed_in": "r²SCAN+rVV10", "starting_structure": "a calculated one from the Alexandria database"}, "values": {"magnetic_order": "ferromagnetic", "kind_of_order_is_decided_in_this_method": false, "net_moment_μB_per_formula_unit": 1.0, "magnetisation_T": 0.025, "site_moments_μB": {"Sc": 0.71}, "list_of_orders": [{"order": "spins opposed in 2/3 of the Sc–Sc pairs at 8.57 Å and 1/3 at 8.87 Å", "energy_meV_per_magnetic_atom": -0.2}, {"order": "spins opposed in 2/3 of the Sc–Sc pairs at 8.57 Å and 2/3 at 8.87 Å", "energy_meV_per_magnetic_atom": -0.1}, {"order": "parallel spins", "energy_meV_per_magnetic_atom": 0}, {"order": "spins opposed in none of the Sc–Sc pairs at 8.57 Å and all at 8.87 Å", "energy_meV_per_magnetic_atom": 0.1}]}, "ground_state": {"method": "r²SCAN+rVV10", "program": "dft", "energy_above_hull_meV_per_atom": 41}, "notes_on_the_results": {"notes": ["By their coarse meshes of k-points, the list's energies can be several meV off.", "The magnetic order is undecided, since the lowest states are too close to rank with confidence. One of them has opposed spins and no net moment, and the values are for another. The spins lie 8.6 Å or more apart and hardly couple, so they would be paramagnetic at all but the lowest temperatures.", "No state is clearly lower than this one, of those found from five collinear starts. The list's distances and energies, per Sc, are from rougher runs with fewer k-points, on the structure relaxed from parallel spins. With the full k-points, and relaxed only where that promised a gain, the best other state lies 0.2 meV per Sc lower. That is so slight that parallel spins are shown by convention. The list leaves out the state without moments, which lies at +471."]}}